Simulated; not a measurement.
{"formula": "Mg2In3Sn2", "space_group": "P-1", "property": "Bader charges", "method": {"name": "r²SCAN, with Bader's analysis of the density", "program": "our DFT code", "known_error": "In our tests on over 100 crystals, our DFT code's and VASP's mean charges of an element differed by 0.01 e in the median, and by about 0.3 e at most, in perchlorates, where our DFT code's match a calculation with all the electrons."}, "notes": ["A Bader charge is not an oxidation state: in a salt it's usually smaller, and in an alloy it also counts how the atoms share the space.", "Our own script averages the atoms' charges, and gives any maximum of the density on a bond between two like atoms of a non-metal or metalloid to those atoms.", "Electrons between the atoms, as in an electride, count as an atom's unless the density has a maximum there.", "The values leave out spin–orbit coupling.", "The remaining notes are on the crystal's structure and ground state.", "r²SCAN puts grey tin, the reference for Sn, about 0.1 eV per atom too far below white tin, the metal (against the real difference in Mehl et al., arXiv:2010.07168). So a metal's formation energy can be about 0.1 eV too high for each Sn atom, as our fit to measured intermetallics also finds, with a wide scatter. That changes its energy above the hull only where elemental Sn is a competing phase."], "structure": {"cell": {"a": 5.638, "b": 5.598, "c": 5.788, "alpha": 101.46, "beta": 99.51, "gamma": 98.37}, "sites": [["Mg", "2i", 0.4272, 0.8455, 0.7167], ["In", "1a", 0, 0, 0], ["In", "2i", 0.1361, 0.279, 0.557], ["Sn", "2i", 0.3079, 0.5967, 0.1536]], "relaxed_in": "r²SCAN", "starting_structure": "a calculated one from the Alexandria database"}, "values": {"mean_charges_e": {"Mg": 1.42, "In": -0.39, "Sn": -0.83}, "mean_basin_volumes_Å3": {"Mg": 8.7, "In": 29.2, "Sn": 34.3}}, "ground_state": {"method": "r²SCAN", "program": "our DFT code", "energy_above_hull_meV_per_atom": 100, "magnetic_order": "none"}, "run_times": {"this_property": ["Our DFT code, r²SCAN single point with Bader charges (7 atoms, 588 k-points): 17 s on 16 vCPUs (AMD EPYC)."]}}